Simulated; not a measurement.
{"formula": "Ba2CuTaO6", "space_group": "Fm-3m", "property": "Bader charges", "method": {"name": "r²SCAN, with Bader's analysis of the density", "program": "our DFT code", "known_error": "In our tests on over 100 crystals, our DFT code's and VASP's mean charges of an element differed by 0.01 e in the median, and by about 0.3 e at most, in perchlorates, where our DFT code's match a calculation with all the electrons."}, "notes": ["A Bader charge is not an oxidation state: in a salt it's usually smaller, and in an alloy it also counts how the atoms share the space.", "Our own script averages the atoms' charges, and gives any maximum of the density on a bond between two like atoms of a non-metal or metalloid to those atoms.", "The values leave out spin–orbit coupling.", "The remaining notes are on the crystal's structure and ground state.", "r²SCAN can choose the wrong magnetic order, or give one to a crystal that really has none."], "caution": "The crystal's structure or ground state is in some doubt; see the notes after the results.", "structure": {"cell": {"a": 8.064}, "sites": [["Ba", "8c", 0.25, 0.25, 0.25], ["Cu", "4a", 0, 0, 0], ["Ta", "4b", 0.5, 0.5, 0.5], ["O", "24e", 0.253, 0, 0]], "relaxed_in": "r²SCAN", "starting_structure": "a calculated one from the Alexandria database"}, "values": {"mean_charges_e": {"Ba": 1.59, "Cu": 1.47, "Ta": 2.91, "O": -1.26}, "mean_basin_volumes_Å3": {"Ba": 20.6, "Cu": 8.0, "Ta": 8.9, "O": 12.2}}, "ground_state": {"method": "r²SCAN", "program": "our DFT code", "energy_above_hull_meV_per_atom": 36, "magnetic_order": "antiferromagnetic"}, "notes_on_the_results": {"notes": ["The remaining notes are on the crystal's structure and ground state.", "Without a U, the gap in r²SCAN of a compound with moments on an open d shell can be several times too narrow."]}, "run_times": {"this_property": ["Our DFT code, r²SCAN single point with Bader charges (20 atoms, 196 k-points, spin-polarised): 23 s on 16 vCPUs (AMD EPYC)."]}}